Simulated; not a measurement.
{"formula": "BaS", "space_group": "Fm-3m", "property": "an insulator's quasiparticle gap, as photoemission measures it", "method": {"name": "G₀W₀, starting from the crystal as relaxed in r²SCAN+rVV10", "program": "dft", "settings": {"start": "r²SCAN"}, "as_run": ["G₀W₀ from r²SCAN, by the DFT code, on the structure that r²SCAN+rVV10 relaxed in the DFT code, with the screening's full dependence on frequency and without spin–orbit coupling or phonons."], "by_quantity": ["band gap, least direct gap: G₀W₀ from r²SCAN"], "in_general": "One step of many-body perturbation theory corrects a starting functional's band edges for screened exchange and correlation. Excitons, phonons and spin–orbit coupling, which usually lower absorption edges, are left out. Started from r²SCAN it averaged 0.1 eV above 24 simple solids' measured gaps, and started from HSE06 0.3, scattering by 0.2. From r²SCAN, shallow filled d levels left gaps too narrow, by 1.4 eV in CuCl and 0.5 in ZnO, probably partly because our basis is incomplete. The DFT code calculates the quasiparticle levels. Our own scripts extrapolate them in plane waves and k-points, interpolate the corrections onto the crystal's denser bands, and for heavy atoms may estimate spin–orbit coupling from its effect in r²SCAN."}, "notes": ["G₀W₀ from r²SCAN, by the DFT code, on the structure that r²SCAN+rVV10 relaxed in the DFT code, with the screening's full dependence on frequency and without spin–orbit coupling or phonons."], "structure": {"cell": {"a": 6.392}, "sites": [["Ba", "4a", 0, 0, 0], ["S", "4b", 0.5, 0.5, 0.5]], "relaxed_in": "r²SCAN+rVV10", "starting_structure": "a measured one from the Crystallography Open Database"}, "values": {"band_gap_by_G₀W₀_from_r²SCAN_in_eV": 3.87, "least_direct_gap_by_G₀W₀_from_r²SCAN_in_eV": 4.01, "excess_of_the_least_direct_gap_over_the_band_gap_by_G₀W₀_from_r²SCAN_in_eV": 0.14}, "notes_on_the_results": {"notes": ["Band gap by G₀W₀: 3.87 eV, indirect, from Γ to X. The least direct gap is 4.01 eV, at X.", "In r²SCAN without rVV10, G₀W₀'s two edge states lie 2.55 eV apart. With bare exact exchange in place of r²SCAN's exchange and correlation they would lie 9.1 eV apart, so screening takes back 5.3 eV. The quasiparticles' weights Z are 0.77 at the top and 0.82 at the bottom.", "Convergence: 64 k-points, with the screening and the empty bands cut off at 100 eV, give an unconverged 3.58 eV. Extrapolating the mesh, from 27 and 64 points, changes that by +0.05 eV. Extrapolating the basis, by runs with harder PAW files and cutoffs of up to 600 eV on a coarser mesh, changes it by +0.24 eV. The numerical error is about ±0.07 eV, mostly from the basis.", "Spin–orbit coupling narrows r²SCAN's gap by 0.04 eV."], "on_the_method": {"caveats": ["The numerical error is about ±0.07 eV, mostly from the basis."], "uncertainty_of_the_calculation": {"band gap": "0.07 eV"}}}, "run_times": {"this_calculation": ["G₀W₀@r²SCAN quasiparticle energies with their ground state, 5 runs (2 atoms): from 2 s (2×2×2 k-mesh, 156 bands, 100 eV screening cutoff) to 94 s (2×2×2 k-mesh, 1,194 bands, 400 eV screening cutoff) on 4 vCPUs (Intel Xeon), summing to 2.2 min.", "G₀W₀@r²SCAN quasiparticle energies with their ground state (2 atoms, 2×2×2 k-mesh, 2,187 bands, 600 eV screening cutoff): 3.2 min on 16 vCPUs (Intel Xeon).", "r²SCAN+rVV10 single point with band energies (2 atoms, 5×5×5 k-mesh, bands at 7 k-points): 2 s on 4 vCPUs (AMD EPYC).", "r²SCAN single point, 2 runs (2 atoms): 1 s (5×5×5 k-mesh) and 1 s (8×8×8 k-mesh) on 4 vCPUs (Intel Xeon).", "r²SCAN single point with band energies, 3 runs (2 atoms, 5×5×5 k-mesh): from 1 s (bands at 6 k-points) to 3 s (bands at 47 k-points) on 4 vCPUs (Intel Xeon), summing to 6 s.", "r²SCAN+SOC single point with band energies (2 atoms, 5×5×5 k-mesh, with a search for the band edges over many further k-points): 8 s on 4 vCPUs (Intel Xeon).", "Together these used 61 vCPU-minutes."]}}